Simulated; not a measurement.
{"formula": "Cu2AlBr6", "space_group": "Ibam", "property": "magnetic ground state among collinear orders", "method": {"name": "r²SCAN+rVV10", "program": "dft", "known_error": "On oxides and halides that come out as metals without a U in our tests, it told rightly whether a magnet has a net moment or is an antiferromagnet in 25 of 44, and gave moments to 32 of 38 that have no magnetic order. Its competing phases and elements may have used any of our builds. Put on one zero, their energies agreed within 0.13 meV per atom in nine of ten, but about one magnetic run in fifty ended in another state."}, "notes": ["The moments are spins alone, and a site's is that within a sphere whose radius is about 0.4 of its atom's shortest bond.", "A label such as Br1 counts that element's sites, in the structure's order.", "r²SCAN binds monovalent Cu in halides too weakly against divalent Cu and the metal, by 0.3 to 0.5 eV for each Cu atom in our tests against measurement. So it makes the real CuCl, CuBr and CuI unstable, and halides with less Cu too stable.", "Without a U, r²SCAN+rVV10 can turn an insulating oxide or halide with moments into a metal.", "r²SCAN+rVV10 can give a metal moments that are too large, or that the real one lacks, and can choose the wrong order."], "caution": "Some of these results are doubtful; see the notes after them.", "values": {"magnetic_order": "ferromagnetic", "kind_of_order_is_decided_in_this_method": false, "net_moment_μB_per_formula_unit": 1.0, "magnetisation_T": 0.045, "site_moments_μB": {"Cu": 0.32, "Br1": 0.07}, "spin_polarisation_at_fermi_level_percent": -100, "whole_band_gap_of_the_insulating_spin_eV": 3.56, "list_of_orders": [{"order": "parallel spins", "energy_meV_per_magnetic_atom": 0}, {"order": "spins opposed in none of the Cu–Cu pairs at 3.53 Å, all at 4.92 Å and all at 6.44 Å", "energy_meV_per_magnetic_atom": 1.4}, {"order": "spins opposed in none of the Cu–Cu pairs at 3.53 Å, none at 4.92 Å and all at 6.44 Å", "energy_meV_per_magnetic_atom": 2.5}, {"order": "spins opposed in none of the Cu–Cu pairs at 3.53 Å, all at 4.92 Å and none at 6.44 Å", "energy_meV_per_magnetic_atom": 3.5}, {"order": "spins opposed in all of the Cu–Cu pairs at 3.53 Å, none at 4.92 Å and none at 6.44 Å (0.2 μB on Cu)", "energy_meV_per_magnetic_atom": 13.5}]}, "structure": {"cell": {"a": 6.399, "b": 12.684, "c": 12.768}, "sites": [["Cu", "8j", 0.0652, 0.1913, 0], ["Al", "4a", 0, 0, 0.25], ["Br", "8j", 0.2145, 0.3599, 0], ["Br", "16k", 0.2284, 0.1085, 0.1585]], "relaxed_in": "r²SCAN+rVV10", "starting_structure": "a calculated one from the Alexandria database"}, "ground_state": {"method": "r²SCAN+rVV10", "program": "dft", "energy_above_hull_meV_per_atom": 40}, "notes_on_the_results": {"notes": ["By their coarse meshes of k-points, the list's energies can be several meV off.", "The polarisation is averaged over about 0.1 eV, and is negative since it favours the minority spin.", "The crystal's relaxation began in space group C2/c with 18 atoms in the primitive cell, and ended within 0.03 Å of the higher symmetry of space group Ibam.", "The magnetic order is undecided, since the lowest states are too close to rank with confidence. One of them has opposed spins and no net moment, and the values are for another.", "This is the lowest state found from 16 collinear starts. The list's distances and energies, per Cu, are from rougher runs with fewer k-points, on the structure relaxed from parallel spins. With the two compared states relaxed and with the full k-points, the best other state lies 1.1 meV per Cu higher. The list leaves out further states, from +8.6 up.", "It is a half-metal, with its gap in the majority spin."]}}